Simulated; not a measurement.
{"formula": "CaLa2YFe", "space_group": "P4/mmm", "property": "Bader charges", "method": {"name": "r²SCAN, with Bader's analysis of the density", "program": "our DFT code", "known_error": "In our tests on over 100 crystals, our DFT code's and VASP's mean charges of an element differed by 0.01 e in the median, and by about 0.3 e at most, in perchlorates, where our DFT code's match a calculation with all the electrons."}, "notes": ["A Bader charge is not an oxidation state: in a salt it's usually smaller, and in an alloy it also counts how the atoms share the space.", "Our own script averages the atoms' charges, and gives any maximum of the density on a bond between two like atoms of a non-metal or metalloid to those atoms.", "Electrons between the atoms, as in an electride, count as an atom's unless the density has a maximum there.", "The remaining notes are on the crystal's structure and ground state.", "r²SCAN puts the magnetic metals Cr, Fe and Co too low in energy beside many of their compounds, so one that has been made can seem unstable, most of all where that element is among its competing phases.", "r²SCAN can give a metal moments that are too large, or that the real one lacks, and can choose the wrong order."], "values": {"mean_charges_e": {"Ca": 0.95, "La": 0.44, "Y": 0.4, "Fe": -2.12}, "mean_basin_volumes_Å3": {"Ca": 23.1, "La": 36.1, "Y": 36.9, "Fe": 34.2}, "electrons_outside_the_atoms_per_formula_unit": 0.12}, "structure": {"cell": {"a": 5.443, "c": 5.681}, "sites": [["Ca", "1a", 0, 0, 0], ["La", "2e", 0, 0.5, 0.5], ["Y", "1c", 0.5, 0.5, 0], ["Fe", "1d", 0.5, 0.5, 0.5]], "relaxed_in": "r²SCAN", "starting_structure": "a calculated one from the Alexandria database"}, "ground_state": {"method": "r²SCAN", "program": "our DFT code", "energy_above_hull_meV_per_atom": 169, "magnetic_order": "antiferromagnetic"}, "notes_on_the_results": {"notes": ["The density has maxima away from the nuclei, whose 0.12 electrons per formula unit belong to no atom."]}, "run_times": {"this_property": ["Our DFT code, r²SCAN single point with Bader charges (10 atoms, 300 k-points, spin-polarised): 42 s on 16 vCPUs (Intel Xeon)."]}}